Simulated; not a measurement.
{"formula": "Nb4InGaB2", "space_group": "P-6m2", "property": "relaxed structure and formation energy", "method": {"name": "r²SCAN", "program": "dft", "known_error": "On alloys and other crystals with few anions or none in our tests, it missed measured formation enthalpies by 0.05 eV per atom and volumes by 1.5% on average. Its competing phases and elements may have used any of our builds. Put on one zero, their energies agreed within 0.13 meV per atom in nine of ten, but about one magnetic run in fifty ended in another state."}, "notes": ["A learned potential took the relaxation's first steps, and DFT finished it. No distortion of lower symmetry was looked for, except any that an order of spins or orbitals brings, so the crystal may be unstable against one.", "The hull is built from a list of measured and predicted phases of these elements, in the same method. Most of those were relaxed by a learned potential and then loosely by DFT, which in a few left the potential's cell as it was.", "In our tests the cohesive energies of 22 transition metals missed by 0.4 eV per atom on average, and a compound carries its elements' errors in proportion.", "The states at the Fermi level are averaged over about 0.1 eV.", "A label such as Nb1 counts that element's sites, in the structure's order.", "Our list of phases has no other structure of this formula, so none was compared."], "structure": {"cell": {"a": 3.221, "c": 14.09}, "sites": [["Nb", "2g", 0, 0, 0.3482], ["Nb", "2h", "1/3", "2/3", 0.1709], ["In", "1a", 0, 0, 0], ["Ga", "1d", "1/3", "2/3", 0.5], ["B", "2i", "2/3", "1/3", 0.2592]], "relaxed_in": "r²SCAN", "before_relaxation": {"source": "a calculated one from the Open Quantum Materials Database", "space_group": "P-6m2", "cell": {"a": 3.229, "c": 14.184}, "sites": [["Nb", "2g", 0, 0, 0.3475], ["Nb", "2h", "1/3", "2/3", 0.1707], ["In", "1a", 0, 0, 0], ["Ga", "1d", "1/3", "2/3", 0.5], ["B", "2i", "2/3", "1/3", 0.2587]]}}, "values": {"formation_energy_eV_per_atom": -0.503, "energy_above_hull_meV_per_atom": 89, "cohesive_energy_eV_per_atom": 5.92, "band_gap_eV": 0.0, "states_at_fermi_level_per_eV_per_atom": 0.28, "unenhanced_sommerfeld_coefficient_mJ_per_K2_per_mol_of_atoms": 0.67, "density_g_per_cm3": 7.58, "volume_Å3_per_atom": 15.82, "magnetic_order": "none", "dimensions_of_bonding": 3, "is_polar": false, "nearest_neighbours_Å": {"Nb–B": 2.24, "Nb–Ga": 2.83, "Nb–In": 3.04}, "neighbours": {"Nb1": "3 B at 2.24 Å, 3 Ga at 2.83 Å and 9 Nb (3 at 3.12 and 6 at 3.22 Å)", "Nb2": "3 B at 2.24 Å, 3 In at 3.04 Å and 9 Nb (3 at 3.12 and 6 at 3.22 Å)", "In": "6 Nb at 3.04 Å and 6 In at 3.22 Å [anticuboctahedron]", "Ga": "6 Nb at 2.83 Å and 6 Ga at 3.22 Å [anticuboctahedron]", "B": "6 Nb at 2.24 Å [BNb₆ octahedron]"}, "lowest_mixture_of_other_formulas": [{"formula": "NbB", "space_group": "Cmcm", "share_of_atoms": 0.45, "formation_energy_eV_per_atom": -0.851, "structure_is_from": "the Materials Project"}, {"formula": "Nb3Ga2", "space_group": "P4/mbm", "share_of_atoms": 0.312, "formation_energy_eV_per_atom": -0.449, "structure_is_from": "the Materials Project"}, {"formula": "Nb2In5", "space_group": "P4/mbm", "share_of_atoms": 0.175, "formation_energy_eV_per_atom": -0.135, "structure_is_by_analogy": true}, {"formula": "Nb3B2", "space_group": "P4/mbm", "share_of_atoms": 0.062, "formation_energy_eV_per_atom": -0.713, "structure_is_from": "the Materials Project"}], "energy_above_that_mixture_meV_per_atom": 89}, "notes_on_the_results": {"notes": ["The formation energy is relative to bcc Nb, tetragonal In, α-Ga and α-rhombohedral B.", "No lower state came from starting with parallel spins.", "Its electrons could fill whole bands, but these overlap the next by at least 1.08 eV."]}, "run_times": {"relaxation_and_ground_state": ["The learned potential PET-MAD, first guess at the structure, which DFT may not use (8 atoms): 10 s on 4 vCPUs (Intel Xeon).", "r²SCAN single point, 5 runs (8 atoms): from 7 s (363 k-points, light settings) to 16 s (363 k-points, spin-polarised, light settings) on 4 vCPUs (AMD EPYC), summing to 62 s.", "r²SCAN relaxation (8 atoms, 432 k-points, 6 steps): 22 s on 4 vCPUs (AMD EPYC).", "r²SCAN relaxation (8 atoms, 900 k-points, 4 steps): 10 s on 16 vCPUs (AMD EPYC).", "r²SCAN single point with band energies (8 atoms, 432 k-points, bands at 150 k-points): 22 s on 4 vCPUs (AMD EPYC).", "Together these used 10 vCPU-minutes."]}}